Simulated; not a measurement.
{"formula": "Cs2PtCl6", "space_group": "Fm-3m", "property": "quasiparticle band gap", "method": {"name": "G₀W₀ from r²SCAN, without phonons or spin–orbit coupling, but for the values that name the coupling", "program": "dft", "known_error": "In our tests on nine compounds of Fe, Co, Ni, Ru or Pt without moments, whose gaps are under 3 eV, G₀W₀ from r²SCAN missed the measured gap by 0.25 eV on average, and was usually too wide."}, "notes": ["For the gap with spin–orbit coupling, each band edge is moved as the coupling moves it in r²SCAN.", "Excitons absorb light below this gap: in our calculations on halides by 0.1 eV in a network with a narrow gap, as in PbI₂, and by 0.5 to 2.3 eV where the gap is wide or the complexes are separate, as in NaCl, LiF and Cs₂TiBr₆.", "The DFT code gives the quasiparticle levels, and our own scripts extrapolate them in plane waves and k-points and interpolate them onto a denser mesh of k-points."], "caution": "Some of these results are doubtful; see the notes after them.", "values": {"band_gap_eV": 4.48, "gap_type": "direct, or nearly so", "valence_top_at": "X", "conduction_bottom_at": "X", "least_direct_gap_eV": 4.48, "numerical_error_eV": 0.06, "quasiparticle_weight_at_valence_top": 0.78, "quasiparticle_weight_at_conduction_bottom": 0.8, "gap_between_the_same_states_in_r²SCAN_eV": 2.19, "gap_between_the_same_states_with_bare_exchange_eV": 10.7, "band_gap_with_spin_orbit_eV": 4.32, "least_direct_gap_with_spin_orbit_eV": 4.32}, "measured": ["Measured: optical gap 2.16 eV (powder)."], "structure": {"cell": {"a": 10.134}, "sites": [["Cs", "8c", 0.25, 0.25, 0.25], ["Pt", "4a", 0, 0, 0], ["Cl", "24e", 0.2307, 0, 0]], "relaxed_in": "r²SCAN+rVV10", "starting_structure": "a measured one from the Crystallography Open Database"}, "ground_state": {"method": "r²SCAN+rVV10", "program": "dft", "energy_above_hull_meV_per_atom": 0, "band_gap_eV": 2.17, "band_gap_with_spin_orbit_eV": 2.02, "magnetic_order": "none"}, "notes_on_the_results": {"notes": ["G₀W₀ starts from r²SCAN without rVV10, whose gap on this structure is 2.19 eV.", "Other k-points, in another valley or along a flat band, lie so near an edge in energy that whether the gap is direct is too close to tell. Taken at face value, the valence band is 0.01 eV lower at W than at X.", "On 16 k-points, with the screening and the empty bands cut off at 100 eV, G₀W₀'s gap is an unconverged 4.42 eV. Extrapolating the mesh, from 8 and 16 points, changes that by −0.02 eV. Extrapolating the basis, by runs with harder PAW files and cutoffs of up to 260 eV on a coarser mesh, and by a remainder that is fitted to higher cutoffs in small cells, changes it by +0.07 eV. The numerical error is about ±0.06 eV, mostly from the basis.", "G₀W₀ more than doubles r²SCAN's gap, so it depends more than usual on that start. In our tests on 14 such crystals, a start from HSE06 gave 0.1 to 1.3 eV more, with a median of 0.45."]}, "run_times": {"this_property": ["G₀W₀@r²SCAN quasiparticle energies with their ground state, 5 runs (9 atoms): from 16 s (4 k-points, 630 bands, 100 eV screening cutoff) to 51 s (4 k-points, 1,291 bands, 165 eV screening cutoff) on 4 vCPUs (Intel Xeon), summing to 2.7 min.", "G₀W₀@r²SCAN quasiparticle energies with their ground state (9 atoms, 4 k-points, 2,516 bands, 260 eV screening cutoff): 43 s on 16 vCPUs (Intel Xeon).", "r²SCAN+rVV10 single point with band energies (9 atoms, 4×4×4 k-mesh, bands at 1 k-point): 9 s on 4 vCPUs (Intel Xeon).", "r²SCAN single point, 2 runs (9 atoms): 5 s (4×4×4 k-mesh) and 8 s (6×6×6 k-mesh) on 4 vCPUs (AMD EPYC).", "r²SCAN single point with band energies, 2 runs (9 atoms, 4×4×4 k-mesh): 4 s (bands at 3 k-points) and 10 s (bands at 20 k-points) on 4 vCPUs (AMD EPYC).", "r²SCAN+SOC single point with band energies (9 atoms, 4×4×4 k-mesh, with a search for the band edges over many further k-points): 4 s on 16 vCPUs (AMD EPYC).", "Together these used 26 vCPU-minutes."]}}